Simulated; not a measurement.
{"formula": "Sr2Al2O5", "space_group": "Ima2", "property": "refractive index and optical absorption", "method": {"name": "r²SCAN by independent particles, moved to HSE06's gap, without excitons, local fields, phonons or spin–orbit coupling", "program": "dft", "known_error": "In our tests on 54 crystals with direct gaps over 1.2 eV, it missed the refractive index measured below the gap by 3% on average, while Abbe numbers were about a quarter too high, and absorption near the edge was often only half the measured."}, "notes": ["The remaining notes are on the crystal's structure and ground state.", "The gap in r²SCAN is typically 20 to 30% too narrow, by our tests."], "structure": {"cell": {"a": 14.867, "b": 5.547, "c": 5.423}, "sites": [["Sr", "8c", 0.1116, 0.0122, 0], ["Al", "4a", 0, 0, 0.4963], ["Al", "4b", 0.25, 0.572, 0.0237], ["O", "4b", 0.25, 0.6739, 0.33], ["O", "8c", 0.0072, 0.7478, 0.2474], ["O", "8c", 0.1414, 0.0489, 0.4858]], "relaxed_in": "r²SCAN", "starting_structure": "a calculated one from the Alexandria database"}, "values": {"refractive_index_at_long_wavelengths": 1.77, "electronic_permittivity": 3.14, "refractive_index_at_589_nm": 1.79, "refractive_index_at_589_nm_by_polarisation": {"along a": 1.81, "along b": 1.79, "along c": 1.78}, "birefringence_at_long_wavelengths": 0.03, "birefringence_at_589_nm": 0.032, "abbe_number": 53, "onset_of_direct_absorption_at_1_per_μm_eV": 5.12, "onset_above_band_gap_eV": 0.55, "onset_of_direct_absorption_at_10_per_μm_eV": 6.24, "direct_absorption_at_589_nm_per_μm": 0, "efficiency_of_an_ideal_solar_cell_0.5_μm_thick_by_direct_absorption_percent": 0.0}, "ground_state": {"method": "r²SCAN", "program": "dft", "energy_above_hull_meV_per_atom": 52, "magnetic_order": "none"}, "notes_on_the_results": {"notes": ["Every transition is moved up by 1.00 eV, which makes the least direct gap 4.57 eV, as in HSE06. That is also its band gap.", "The transition across r²SCAN's least direct gap, at Γ, is forbidden or nearly so: its Kane energy 2|p|²/m is under 0.01 eV. The first transition at that point whose mean Kane energy is 1 eV or more lies 0.46 eV higher.", "Direct absorption that is under 1 per μm, but can still matter in a thick piece, begins at the least direct gap of 4.57 eV.", "Some polarisation reaches 1 per μm at 5.05 eV, and at 5.46 eV all of them do, a spread of 0.41 eV. By axis, it is first reached at 5.46 eV along a, 5.30 eV along b and 5.05 eV along c.", "Up to 12 eV, the mean ε₂, smoothed, has a peak of 4.2 at 10.7 eV.", "The onsets share the error of HSE06's gap. In our tests on crystals other than halides to which it gave 4 to 6 eV, HSE06 missed 14 measured band gaps by 0.4 eV on average, nearly always too narrow, and 28 edges of absorption by as much, either way."]}, "run_times": {"this_property": ["HSE06 single point (18 atoms, 32 k-points): 20 s on 16 vCPUs (Intel Xeon).", "r²SCAN single point with independent-particle optics, 2 runs (18 atoms, 75 k-points): 14 s (1 k-point for the optics, 50 empty bands) and 1.7 min (71 empty bands) on 4 vCPUs (AMD EPYC).", "Together these used 13 vCPU-minutes."]}}